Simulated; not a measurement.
{"formula": "Ni2FeRhO6", "space_group": "R3", "property": "phonon spectrum", "method": {"name": "harmonic phonons by finite displacements in r²SCAN+U", "program": "The DFT code for the forces and phonopy 4.13 for the dynamical matrices, with our own scripts for the force constants, their interpolation and the sums", "known_error": "In our tests on crystals that r²SCAN makes magnetic metals, the highest optical frequency at Γ, without any longitudinal shift, was typically 4% from the measured one and at worst 19% (12 crystals), but it gave a stable ferromagnet (hcp Co) a large imaginary mode in two programs. Those tests had phonopy's usual interpolation, and not this one, which hasn't been tested against measurement. It's least sure for the softest sound waves, which it can make too stiff or too soft, and so for the displacements, above all in layers, chains or molecules."}, "notes": ["The force constants are from frozen waves at 4 distinct wavevectors, on a superlattice that is at least 10 Å across.", "The electrons are smeared by 0.15 eV, which weakens any anomaly that comes from the Fermi surface.", "The sums over the modes are given whether or not the crystal survives to each temperature, and leave out anharmonicity, thermal expansion, the electrons' part and the spins' part.", "The forces are those of its calculated ferrimagnetic order at 0 K.", "The k-points can move a metal's low modes far: in our tests a denser mesh raised one by half in one metal, and made a large imaginary one real in another.", "An instability that the Fermi surface causes between the calculated wavevectors could be missed, as could a weak one to a uniform strain.", "The Debye temperature is that of a Debye spectrum with the same mean frequency, and can lie far from the usual one, which rests on the sound waves.", "Wavevectors q are in the reciprocal axes of the conventional cell.", "The remaining notes are on the crystal's structure and ground state.", "r²SCAN+U can choose the wrong magnetic order, or give one to a crystal that really has none."], "caution": "Some of these results are doubtful; see the notes after them.", "structure": {"cell": {"a": 5.031, "c": 13.607}, "sites": [["Ni", "3a", 0, 0, 0], ["Ni", "3a", 0, 0, 0.4944], ["Fe", "3a", 0, 0, 0.203], ["Rh", "3a", 0, 0, 0.6938], ["O", "9b", 0.0314, 0.6698, 0.2649], ["O", "9b", 0.0316, 0.3543, 0.7637]], "relaxed_in": "r²SCAN+U (U = 2.4 eV on Ni and 2.5 eV on Fe)", "starting_structure": "a calculated one from the Alexandria database"}, "values": {"has_imaginary_modes": false, "highest_frequency_cm-1": 644, "optical_frequencies_at_gamma_cm-1": [181, 225, 225, 241, 243, 243, 281, 281, 293, 328, 328, 345, 345, 352, 426, 439, 439, 473, 485, 485, 487, 524, 524, 526, 589, 589, 644], "frequencies_at_zone_boundary_cm-1": {"q = (0, 0, 3/2)": [120, 120, 157, 157, 182, 201, 221, 253, 263, 263, 285, 285, 338, 338, 355, 355, 370, 389, 441, 441, 476, 489, 489, 493, 544, 544, 559, 565, 565, 628], "q = (0, 1/2, 1)": [125, 141, 165, 172, 183, 194, 202, 212, 244, 253, 296, 311, 323, 345, 351, 367, 379, 389, 415, 419, 476, 491, 503, 508, 519, 551, 560, 569, 575, 634], "q = (1/2, 0, 1/2)": [130, 134, 143, 149, 183, 197, 236, 254, 259, 266, 269, 286, 312, 330, 353, 359, 386, 394, 430, 436, 466, 476, 485, 494, 515, 545, 563, 566, 596, 639]}, "dispersion_cm-1": {"(ζ, 0, 0)": {"ζ = 0": [0, 0, 0, 181, 225, 225, 241, 243, 243, 281, 281, 293, 328, 328, 345, 345, 352, 426, 439, 439, 473, 485, 485, 487, 524, 524, 526, 589, 589, 644], "ζ = 3/4*": [108, 113, 166, 174, 186, 194, 219, 234, 250, 274, 282, 295, 330, 341, 347, 359, 380, 388, 430, 442, 473, 478, 491, 499, 525, 545, 557, 566, 584, 633], "ζ = 3/2": [125, 141, 165, 172, 183, 194, 202, 212, 244, 253, 296, 311, 323, 345, 351, 367, 379, 389, 415, 419, 476, 491, 503, 508, 519, 551, 560, 569, 575, 634]}, "(ζ, ζ, 0)": {"ζ = 0": [0, 0, 0, 181, 225, 225, 241, 243, 243, 281, 281, 293, 328, 328, 345, 345, 352, 426, 439, 439, 473, 485, 485, 487, 524, 524, 526, 589, 589, 644], "ζ = 1/3*": [135, 145, 149, 157, 175, 197, 207, 226, 263, 276, 283, 290, 324, 334, 351, 364, 381, 395, 416, 433, 470, 481, 493, 506, 521, 547, 552, 570, 591, 635], "ζ = 1/2": [125, 141, 165, 172, 183, 194, 202, 212, 244, 253, 296, 311, 323, 345, 351, 367, 379, 389, 415, 419, 476, 491, 503, 508, 519, 551, 560, 569, 575, 634]}, "(0, 0, ζ)": {"ζ = 0": [0, 0, 0, 181, 225, 225, 241, 243, 243, 281, 281, 293, 328, 328, 345, 345, 352, 426, 439, 439, 473, 485, 485, 487, 524, 524, 526, 589, 589, 644], "ζ = 3/4*": [69, 72, 121, 182, 191, 199, 229, 252, 254, 286, 289, 293, 325, 331, 351, 351, 363, 411, 425, 451, 477, 483, 489, 490, 528, 534, 540, 574, 585, 637], "ζ = 3/2": [120, 120, 157, 157, 182, 201, 221, 253, 263, 263, 285, 285, 338, 338, 355, 355, 370, 389, 441, 441, 476, 489, 489, 493, 544, 544, 559, 565, 565, 628]}}, "density_of_states": {"bin_width_cm-1": 40, "percent_of_modes": [0, 1, 2, 6, 9, 7, 7, 7, 10, 8, 7, 5, 11, 8, 7, 3, 0]}, "mean_frequency_cm-1": 361, "mean_frequency_by_element_cm-1": {"Ni": 245, "Fe": 232, "Rh": 260, "O": 439}, "debye_temperature_of_the_mean_frequency_K": 693, "widest_gap_cm-1": 32, "branch_groups": [{"branches": 20, "range_cm-1": [0, 451], "kinetic_energy_percent": {"O": 44, "Ni": 28, "Fe": 14, "Rh": 13}}, {"branches": 9, "range_cm-1": [466, 596], "kinetic_energy_percent": {"O": 91}}, {"branches": 1, "range_cm-1": [628, 644], "kinetic_energy_percent": {"O": 95}}], "zero_point_energy_meV_per_atom": 67.2, "vibrational_free_energy_meV_per_atom": {"50 K": 67, "100 K": 66, "200 K": 60, "298 K": 46, "600 K": -33, "1000 K": -193}, "vibrational_entropy_J_per_K_mol_atoms": {"50 K": 0.5, "100 K": 3.0, "200 K": 10.2, "298 K": 17.0, "600 K": 32.0, "1000 K": 44.2}, "isochoric_heat_capacity_J_per_K_mol_atoms": {"50 K": 1.5, "100 K": 6.3, "200 K": 14.8, "298 K": 19.1, "600 K": 23.2, "1000 K": 24.3}, "isochoric_specific_heat_at_298_K_J_per_g_K": 0.514, "mean_on_site_force_constant_N_per_m": {"Ni": 237, "Fe": 205, "Rh": 521, "O": 196}, "rms_displacement_along_one_axis_at_298_K_Å": {"Ni": 0.061, "Fe": 0.065, "Rh": 0.051, "O": 0.071}, "rms_displacement_along_one_axis_at_0_K_Å": {"Ni": 0.037, "Fe": 0.039, "Rh": 0.029, "O": 0.053}, "rms_displacement_by_axis_at_298_K_Å": {"Ni": {"c": 0.063, "perpendicular to c": 0.06}, "Fe": {"c": 0.066, "perpendicular to c": 0.064}, "Rh": {"c": 0.052, "perpendicular to c": 0.051}, "O": {"c": 0.073, "perpendicular to c": 0.069}}}, "ground_state": {"method": "r²SCAN+U", "program": "dft", "energy_above_hull_meV_per_atom": 68, "magnetic_order": "ferrimagnetic"}, "notes_on_the_results": {"notes": ["For the interpolation, each force constant is shared among its pair's periodic images, with weights that fall as the seventh power of their distance, and the shares are then adjusted to meet Born and Huang's conditions of rotational invariance and zero stress. That leaves the modes at the superlattice's own wavevectors as they were calculated.", "The zone's boundary is listed only where a wave doubles the cell. The softest mode there has 39% of its kinetic energy on Rh, 30% on Ni and 22% on O, and moves the atoms mostly perpendicular to c. Ni moves furthest.", "It's calculated as a metal, without LO–TO splitting, so if the real crystal has a gap, the top of each band of modes may be too low.", "The dispersion's lines are in the reciprocal axes of the conventional cell, and run from Γ up to the wave that doubles the primitive cell. A point with * is interpolated, which is least sure for the lowest branches, and can make a real mode imaginary, or an imaginary one real.", "The remaining notes are on the crystal's structure and ground state.", "The Fe ions lie on a symmetry axis and, by a rough count from the net moment, may have their d level partly filled, and no run started from a Jahn–Teller distortion that alternates from ion to ion. So r²SCAN+U could have missed a gap that needs such a distortion, or an order of the orbitals or charges.", "The crystal comes out as a metal with its U, which suits insulators: a U favours moments, and an order of charges or orbitals that would open a gap can be missed.", "The ground state leaves out spin–orbit coupling, which is strong on Rh, and can change or remove the moments, and with them the order and any gap."]}, "run_times": {"this_property": ["r²SCAN+U single point, 93 runs (spin-polarised): from 35 s (10 atoms, 784 k-points) to 3.7 min (20 atoms, 392 k-points) on 16 vCPUs, summing to 3.1 h.", "phonopy, phonon spectrum and thermal properties from given force constants (10 atoms): 2 s on 4 vCPUs (AMD EPYC).", "phonopy, phonon spectrum and thermal properties from given force constants (10 atoms): 5 s on 1 vCPU (Intel Xeon).", "phonopy, phonon density of states from given force constants (10 atoms): 2 s on 1 vCPU (Intel Xeon).", "phonopy, phonon dispersion from given force constants (10 atoms): 1 s on 1 vCPU (Intel Xeon).", "Together these used 50 vCPU-hours."]}}